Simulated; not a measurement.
{"formula": "RbCaPO4", "space_group": "P2_1/m", "property": "band gap", "method": {"name": "HSE06, without phonons or spin–orbit coupling, but for the values that name the coupling", "program": "dft"}, "structure": {"cell": {"a": 5.566, "b": 5.644, "c": 7.438, "beta": 107.2}, "sites": [["Rb", "2e", 0.1965, 0.25, 0.4316], ["Ca", "2e", 0.278, 0.25, 0.9596], ["P", "2e", 0.7292, 0.25, 0.835], ["O", "2e", 0.897, 0.25, 0.7037], ["O", "2e", 0.9001, 0.25, 0.041], ["O", "4f", 0.4473, 0.5315, 0.1955]], "relaxed_in": "r²SCAN", "starting_structure": "a calculated one from the Alexandria database"}, "values": {"band_gap_eV": 6.76, "gap_type": "direct", "valence_top_at": "Γ", "conduction_bottom_at": "Γ", "least_direct_gap_eV": 6.76, "band_gap_with_spin_orbit_eV": 6.76}, "ground_state": {"method": "r²SCAN", "program": "dft", "energy_above_hull_meV_per_atom": 0, "band_gap_eV": 5.76, "magnetic_order": "none"}, "notes_on_the_results": {"notes": ["Spin–orbit coupling doesn't change the gap in r²SCAN on this structure, and so is taken not to change HSE06's."], "on_the_method": {"known_error": "In our tests on 19 crystals other than halides to which it gave over 6 eV, HSE06 missed the measured gap, mostly an edge of absorption, by 0.65 eV on average, and was usually too narrow."}}, "run_times": {"this_property": ["HSE06 single point with band energies (14 atoms, 24 k-points, bands at 5 k-points): 11 s on 16 vCPUs (AMD EPYC 9R45).", "r²SCAN+SOC single point with band energies (14 atoms, 48 k-points, with a search for the band edges over many further k-points): 12 s on 16 vCPUs (AMD EPYC).", "Together these used 6.1 vCPU-minutes.", "Of these, the runs added for a study of the band edges with spin–orbit coupling (methods run: r²SCAN+SOC) used 3.2 vCPU-minutes.", "A calculation may also rest on runs that weren't added for it."]}}